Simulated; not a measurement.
{"material": "Ce(111) on Si-ended Ti₃SiC₂(0001) (312 MAX structure)", "family": "metal films on ceramics with which they would react", "design": {"metal": "Ce(111)", "substrate": "Ti3SiC2(0001):Si"}, "method": "The DFT code. r²SCAN+rVV10 with PAW at 450 eV, with spin where the film is Fe, Co, Ni or Cr. A film of four planes (six for Ga, Sb and Bi) is strained to share a cell with the ceramic's slab, usually of up to 140 atoms. PET-MAD picks the best of 16 placings, and DFT relaxes the ceramic's upper half and the film's two nearest planes, with the rest of the film rigid. Barriers use the bulk's HSE06 band edges. Each material's crystal, surface energy and band edges were calculated once beforehand, and aren't among a design's timed runs.", "check_against_measurements": {"summary": "This method failed its check. On 45 pairs that would react, changes in the work of adhesion were 1.3 J/m² from those of liquid drops, mostly read at second hand, where 0.45 was allowed and predicting none gives 0.94. Under half of the large changes had the right sign. The drops' works were divided by 0.78, for temperature. A real drop lies on the products of its reaction, while this film lies on the unreacted crystal. The angle was not scored, and the height and any barrier are unchecked.", "properties": {}}, "no_result": "A structure did not settle.", "run_times": ["search of a film's placings with PET-MAD (204 atoms): 340 s on 16 vCPUs (AMD EPYC).", "r²SCAN+rVV10 relaxation of a slab, 7 runs (204 atoms): 4,814 to 5,846 s each on 60 vCPUs (AMD EPYC, Intel Xeon).", "r²SCAN+rVV10 relaxation of a slab (156 atoms): 74 s on 16 vCPUs (AMD EPYC).", "r²SCAN+rVV10 relaxation of a slab (48 atoms): 4,078 s on 16 vCPUs (AMD EPYC)."]}